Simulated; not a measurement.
{"material": "amorphous SiO₂/largely crystalline HfO₂ with an oxide layer of 75% Ta and 25% Y", "family": "dipole layers between amorphous silica and largely crystalline hafnia", "design": {"dopant": "Ta", "codopant": "Y", "share": 25}, "added_cations_1e14_per_cm2": {"Ta": 5.44, "Y": 1.81}, "method": "Learned potentials made this structure. NEP89 quenched the two films, and PET-MAD relaxed them, and then, with every mass set to 25 u, melted the middle of the stack at 5000 K, held it at 3200 K for 4.5 ps, cooled it to 1400 K in 9 ps and then to 100 K, and relaxed it. r²SCAN at 500 eV (PAW, Γ point, dipole correction) then relaxed it for up to 12 steps, towards 0.12 eV/Å. Atoms tagged 0 stayed where the potentials put them, and those tagged 2 moved as one body. The undoped stacks' and crystalline oxides' values were calculated beforehand in the DFT code, with the same PAW files. A threshold shift is the vacuum step of a blank, which is the same stack with a layer of HfO₂, less this stack's.", "check_against_measurements": "This method missed its check: for six elements, differences between mean shifts were 0.32 V off, where 0.25 was allowed and predicting no change gives 0.44. That supports a large change's direction, and not its size. The other quantities are unchecked. Measured with Y alone, in other stacks: −0.14 V for 0.1 nm of its oxide, and −0.22 V for 0.7 nm (Zheng et al., IEEE Transactions on Electron Devices, 2022).", "limits": "There is no silicon channel, gate metal or fixed charge, and the layer was put at the interface by hand. The potentials have no explicit long-range electrostatics. PET-MAD's energies favour large dipoles more than r²SCAN's do, so it probably exaggerates differences between layers. The slab's free faces can set its gap. The melt's height is fixed by an assumed volume for each oxide, which the added thickness mostly repeats.", "note": "This is one small glass. Its step scatters from glass to glass by 0.6 to 1.2 V, depending on the layer, so only the mean of many is a prediction. A state's shares are as the DFT code divides it among the atoms, and another division would give other shares.", "zero_of_the_shifts": "The blank only adds HfO₂ to HfO₂, which should shift nothing, yet its vacuum step lies 0.26 ± 0.05 V from that of the stack with no layer, for an unknown cause. So the zero of these shifts is unsure by about that much, and those from the blank were mostly more negative than the measured ones. This layer's mean shift is negative from the blank and positive from the stack with no layer, so the calculation doesn't show which way it moves a threshold.", "threshold_shift_of_all_cells_V": {"mean": -0.207, "standard_error": 0.069, "cells": 126, "mean_from_the_stack_with_no_layer": 0.056}, "r2SCAN": {"vacuum_step_hafnia_less_silica_eV": -2.312, "slab_gap_eV": 3.6, "highest_filled_state_shares": {"O": 0.95, "Si": 0.03, "Hf": 0.0, "Y": 0.01, "Ta": 0.0}, "lowest_empty_state_shares": {"O": 0.33, "Si": 0.0, "Hf": 0.06, "Y": 0.0, "Ta": 0.61}, "threshold_shift_V": 0.632, "largest_force_left_eV_per_angstrom": 0.564, "dopants": {"Ta": {"effective_coordination_number": 5.39, "oxygen_bond_angstrom": 1.97, "share_of_its_oxygens_on_Si": 0.11, "share_of_its_oxygens_on_Hf": 0.75}, "Y": {"effective_coordination_number": 4.58, "oxygen_bond_angstrom": 2.2, "share_of_its_oxygens_on_Si": 0.67, "share_of_its_oxygens_on_Hf": 0.33}}, "Si_O_Si_bridges": 43, "oxygens_on_one_Si": 10, "O_O_bonds": 0}, "structure_from_the_learned_potentials": {"cell_angstrom": [10.5, 10.5, 30.0], "elements": "O O Si O O Si O Si Si O O O Si O O O O O O O O O O Si O O O O O Si Si O Si Si O O O O Si O O O O Si Si O Si Si Si O O Si Si O Si O O O Si O O O Si O Si O O Si O O O Si O O Hf O O O Hf O Hf O O O O O O Hf O O Hf O O O O O Hf O Hf O Hf O Hf O Hf Hf O Hf Hf Hf O Hf O O Hf O O Hf O Hf O Hf O O O O O O O O Hf Hf O Hf O O O O Hf O Hf O O O O Y O O O O Ta Ta Ta Y O Ta O Ta O O O O O O O O O Ta O O", "tags": "10111001000001111011110001100110010111100010001010000010110100100001101012122121121112211211112112221122221222212121212211221221111211122221121211111111111111111111111111", "positions_angstrom": [[6.835, 7.262, 11.416], [4.267, 9.809, 8.955], [3.492, 1.966, 11.609], [4.86, 10.353, 14.662], [2.294, 2.259, 12.629], [1.011, 0.326, 6.908], [6.202, 9.382, 7.035], [0.415, 7.602, 14.245], [4.406, 6.244, 7.376], [1.91, 1.123, 5.806], [3.037, 5.492, 7.767], [6.726, 3.792, 5.347], [10.164, 8.204, 6.795], [1.107, 6.416, 10.161], [1.345, 7.764, 12.883], [4.634, 0.978, 12.273], [0.288, 10.079, 12.26], [7.624, 4.59, 7.765], [2.206, 9.246, 10.646], [5.858, 6.84, 13.814], [4.245, 3.398, 11.289], [2.976, 1.217, 10.244], [8.337, 10.475, 8.025], [10.288, 6.881, 9.336], [7.386, 8.302, 9.074], [1.86, 4.002, 9.53], [0.014, 8.379, 17.856], [5.408, 3.419, 7.629], [9.9, 5.67, 8.33], [4.346, 10.145, 13.132], [5.525, 7.327, 12.317], [10.489, 1.35, 7.613], [3.357, 1.663, 6.333], [1.342, 4.918, 10.766], [8.288, 2.269, 6.693], [0.053, 4.29, 11.505], [2.406, 4.995, 12.066], [4.659, 4.562, 13.643], [7.919, 8.06, 10.582], [9.252, 4.658, 5.843], [2.946, 2.609, 7.614], [0.332, 9.541, 6.182], [5.005, 8.85, 12.402], [2.288, 4.052, 7.942], [7.985, 3.82, 6.375], [8.599, 2.178, 9.329], [9.324, 9.634, 12.794], [4.647, 9.438, 7.414], [2.803, 10.283, 9.508], [0.233, 6.815, 6.16], [1.908, 10.267, 8.132], [6.268, 4.406, 8.618], [8.918, 1.454, 7.932], [4.84, 5.424, 6.011], [4.06, 4.772, 12.118], [10.433, 8.205, 8.409], [6.023, 3.037, 18.637], [6.581, 4.153, 10.132], [7.622, 9.087, 7.688], [9.155, 7.016, 10.466], [4.16, 0.255, 6.561], [5.475, 5.844, 8.585], [1.671, 9.221, 12.19], [4.175, 7.852, 7.167], [10.364, 5.351, 6.798], [8.543, 8.26, 6.636], [1.026, 4.237, 6.941], [5.85, 5.357, 14.484], [4.551, 6.228, 11.618], [4.233, 2.712, 5.417], [8.397, 9.325, 11.49], [5.255, 3.833, 6.032], [8.292, 6.672, 16.188], [6.627, 0.752, 24.593], [6.798, 2.656, 20.54], [6.63, 4.252, 24.603], [1.376, 0.75, 24.593], [6.204, 0.757, 20.822], [2.671, 9.492, 24.224], [8.423, 2.212, 19.302], [6.832, 5.978, 20.504], [9.397, 2.5, 22.834], [1.178, 8.417, 15.463], [2.997, 0.361, 16.654], [8.613, 3.847, 17.161], [9.068, 7.752, 24.645], [6.675, 5.998, 22.641], [2.097, 2.251, 17.16], [5.508, 4.237, 20.942], [6.672, 9.502, 22.636], [8.95, 5.024, 15.463], [2.936, 1.009, 21.289], [4.272, 9.47, 19.934], [5.42, 7.544, 20.994], [6.676, 2.508, 22.639], [1.41, 9.986, 19.146], [9.492, 4.184, 19.177], [1.424, 5.996, 22.641], [2.674, 2.496, 24.227], [6.628, 7.753, 24.594], [9.467, 7.676, 19.449], [0.264, 5.844, 19.026], [7.923, 9.498, 24.22], [4.144, 9.494, 22.834], [0.01, 0.75, 23.12], [7.924, 2.498, 24.224], [5.657, 5.5, 16.075], [7.924, 5.999, 24.226], [2.672, 5.994, 24.229], [0.009, 7.749, 23.12], [3.817, 7.746, 24.651], [1.714, 2.463, 20.575], [3.822, 4.244, 24.653], [8.092, 4.335, 20.632], [5.258, 7.746, 23.123], [8.647, 9.672, 19.552], [4.146, 5.996, 22.84], [6.615, 6.856, 17.198], [1.376, 7.746, 24.596], [0.013, 4.249, 23.124], [1.265, 3.136, 15.673], [2.46, 9.748, 20.799], [9.068, 0.746, 24.644], [9.395, 9.5, 22.828], [2.738, 4.35, 20.616], [3.816, 0.741, 24.647], [1.426, 2.506, 22.64], [5.733, 8.372, 16.237], [9.521, 8.375, 13.812], [0.499, 2.655, 18.71], [6.695, 9.314, 20.413], [5.263, 4.248, 23.127], [3.405, 8.568, 17.611], [9.952, 0.654, 18.919], [2.779, 7.59, 20.705], [4.149, 2.499, 22.84], [1.422, 9.497, 22.637], [9.072, 4.247, 24.647], [5.258, 0.746, 23.121], [8.155, 6.166, 18.818], [4.107, 4.118, 18.874], [1.379, 4.249, 24.602], [5.868, 0.676, 17.313], [9.396, 5.999, 22.837], [7.94, 7.671, 20.868], [8.499, 3.654, 10.725], [8.566, 0.832, 17.289], [0.568, 0.497, 17.082], [0.252, 7.499, 20.959], [6.133, 8.338, 18.697], [4.757, 9.944, 16.508], [1.475, 9.339, 17.168], [1.619, 5.932, 20.436], [1.171, 3.711, 13.648], [7.36, 4.714, 14.28], [7.302, 2.115, 17.351], [7.468, 2.576, 12.32], [8.076, 2.131, 13.931], [2.969, 6.061, 18.911], [6.965, 2.289, 15.466], [0.166, 1.003, 20.877], [2.755, 9.896, 13.175], [8.675, 0.37, 13.642], [3.472, 3.748, 17.106], [3.086, 2.34, 19.084], [9.524, 3.249, 14.195], [0.088, 6.01, 14.566], [4.206, 7.63, 19.281], [0.273, 4.24, 20.938], [5.452, 5.964, 18.846]]}, "structure_after_r2SCAN": {"cell_angstrom": [10.5, 10.5, 30.0], "elements": "O O Si O O Si O Si Si O O O Si O O O O O O O O O O Si O O O O O Si Si O Si Si O O O O Si O O O O Si Si O Si Si Si O O Si Si O Si O O O Si O O O Si O Si O O Si O O O Si O O Hf O O O Hf O Hf O O O O O O Hf O O Hf O O O O O Hf O Hf O Hf O Hf O Hf Hf O Hf Hf Hf O Hf O O Hf O O Hf O Hf O Hf O O O O O O O O Hf Hf O Hf O O O O Hf O Hf O O O O Y O O O O Ta Ta Ta Y O Ta O Ta O O O O O O O O O Ta O O", "tags": "10111001000001111011110001100110010111100010001010000010110100100001101012122121121112211211112112221122221222212121212211221221111211122221121211111111111111111111111111", "positions_angstrom": [[6.78, 7.082, 11.306], [4.267, 9.809, 8.955], [3.362, 1.734, 11.658], [4.644, 10.118, 14.636], [2.248, 2.117, 12.759], [1.011, 0.326, 6.908], [6.202, 9.382, 7.035], [0.14, 7.269, 13.972], [4.406, 6.244, 7.376], [1.91, 1.123, 5.806], [3.037, 5.492, 7.767], [6.726, 3.792, 5.347], [10.164, 8.204, 6.795], [1.126, 6.392, 10.116], [1.136, 7.496, 12.683], [4.471, 0.669, 12.245], [0.146, 9.842, 12.16], [7.624, 4.59, 7.765], [2.132, 9.032, 10.545], [5.931, 6.334, 13.614], [4.117, 3.116, 11.16], [2.746, 1.044, 10.327], [8.337, 10.475, 8.025], [10.288, 6.881, 9.336], [7.386, 8.302, 9.074], [1.852, 3.955, 9.505], [-0.597, 8.528, 17.657], [5.408, 3.419, 7.629], [9.9, 5.67, 8.33], [4.203, 9.828, 13.104], [5.492, 7.02, 12.224], [10.489, 1.35, 7.613], [3.357, 1.663, 6.333], [1.287, 4.881, 10.688], [8.288, 2.269, 6.693], [-0.022, 4.258, 11.382], [2.328, 4.819, 11.998], [4.519, 4.18, 13.467], [7.85, 8.0, 10.567], [9.252, 4.658, 5.843], [2.946, 2.609, 7.614], [0.332, 9.541, 6.182], [4.936, 8.512, 12.491], [2.288, 4.052, 7.942], [7.985, 3.82, 6.375], [8.599, 2.178, 9.329], [9.164, 9.474, 12.726], [4.647, 9.438, 7.414], [2.757, 10.16, 9.501], [0.233, 6.815, 6.16], [1.908, 10.267, 8.132], [6.268, 4.406, 8.618], [8.918, 1.454, 7.932], [4.84, 5.424, 6.011], [3.959, 4.501, 11.966], [10.433, 8.205, 8.409], [5.488, 2.693, 18.194], [6.585, 4.148, 10.142], [7.622, 9.087, 7.688], [9.21, 7.107, 10.507], [4.16, 0.255, 6.561], [5.475, 5.844, 8.585], [1.52, 8.966, 12.058], [4.175, 7.852, 7.167], [10.364, 5.351, 6.798], [8.543, 8.26, 6.636], [1.026, 4.237, 6.941], [5.763, 4.859, 14.256], [4.508, 5.945, 11.502], [4.233, 2.712, 5.417], [8.146, 9.316, 11.47], [5.255, 3.833, 6.032], [8.083, 6.126, 15.88], [6.101, 0.396, 24.136], [6.236, 2.284, 20.093], [6.104, 3.896, 24.146], [0.85, 0.394, 24.137], [5.577, 0.418, 20.447], [2.146, 9.137, 23.768], [7.878, 1.773, 18.945], [6.308, 5.603, 20.074], [8.871, 2.144, 22.377], [0.816, 8.011, 15.277], [2.646, -0.054, 16.381], [8.171, 3.418, 16.861], [8.543, 7.396, 24.189], [6.149, 5.643, 22.185], [1.47, 2.028, 16.764], [4.969, 3.896, 20.492], [6.146, 9.146, 22.179], [8.918, 4.492, 15.232], [2.464, 0.696, 20.814], [3.823, 9.101, 19.517], [4.882, 7.153, 20.532], [6.15, 2.152, 22.183], [1.118, 9.819, 18.697], [8.97, 3.77, 18.783], [0.898, 5.64, 22.185], [2.148, 2.14, 23.77], [6.102, 7.397, 24.138], [8.9, 7.39, 19.053], [-0.272, 5.488, 18.571], [7.398, 9.143, 23.763], [3.618, 9.139, 22.377], [-0.516, 0.394, 22.663], [7.398, 2.142, 23.767], [5.457, 4.99, 15.824], [7.398, 5.643, 23.77], [2.147, 5.638, 23.772], [-0.517, 7.393, 22.664], [3.291, 7.39, 24.195], [1.165, 2.074, 20.127], [3.296, 3.888, 24.197], [7.549, 3.958, 20.197], [4.732, 7.39, 22.667], [8.002, 9.374, 19.198], [3.62, 5.64, 22.384], [6.33, 6.476, 16.764], [0.85, 7.39, 24.14], [-0.513, 3.893, 22.667], [0.309, 3.342, 15.671], [2.043, 9.412, 20.385], [8.543, 0.39, 24.188], [8.87, 9.144, 22.371], [2.203, 3.98, 20.152], [3.291, 0.385, 24.19], [0.9, 2.15, 22.184], [5.352, 7.912, 15.756], [9.282, 8.104, 13.6], [-0.059, 2.236, 18.313], [6.085, 9.004, 19.963], [4.737, 3.892, 22.671], [2.972, 8.14, 17.226], [9.46, 0.133, 18.455], [2.237, 7.214, 20.214], [3.623, 2.143, 22.383], [0.896, 9.141, 22.181], [8.546, 3.891, 24.191], [4.732, 0.39, 22.665], [7.628, 5.846, 18.423], [3.607, 3.769, 18.35], [0.854, 3.893, 24.145], [5.548, 0.21, 17.206], [8.871, 5.643, 22.381], [7.376, 7.34, 20.427], [8.388, 3.432, 10.894], [8.188, 0.458, 16.854], [0.208, 0.282, 16.492], [-0.288, 7.159, 20.504], [5.56, 8.04, 18.176], [4.453, 9.44, 16.394], [1.128, 9.164, 16.78], [1.09, 5.555, 19.965], [0.911, 3.595, 13.449], [7.211, 4.098, 14.068], [6.865, 1.695, 17.0], [7.121, 2.008, 12.072], [7.717, 1.849, 13.717], [2.453, 5.655, 18.426], [6.448, 1.87, 15.172], [-0.343, 0.587, 20.443], [2.613, 9.552, 13.085], [8.57, 0.153, 13.67], [2.985, 3.383, 16.554], [2.481, 2.055, 18.549], [9.259, 2.924, 13.603], [-0.143, 5.68, 14.203], [3.709, 7.202, 18.83], [-0.242, 3.873, 20.498], [4.958, 5.625, 18.387]]}, "run_times": ["melt and quench of 2 cells with the learned potential PET-MAD, 64 runs (170 atoms): 2,291 to 6,774 s each on 4 vCPUs (AMD EPYC, Intel Xeon).", "r²SCAN relaxation, 128 runs (170 atoms): 118 to 1,296 s each on 16 vCPUs (AMD EPYC, Intel Xeon).", "HSE06 single point, 4 runs (170 atoms): 442 to 1,157 s each on 16 vCPUs (AMD EPYC)."]}